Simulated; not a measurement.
{"formula": "Rb2KTlBr6", "space_group": "P2_1/c", "property": "relaxed structure and formation energy", "method": {"name": "r²SCAN+rVV10", "program": "dft"}, "notes": ["The values with spin–orbit coupling rest on a further run, with no atom moved. All the others leave it out.", "The hull is built from a list of measured and predicted phases of these elements, in the same method. Most of those were relaxed by a learned potential and then loosely by DFT, which in a few left the potential's cell as it was.", "Without spin–orbit coupling, which lowers free atoms of Tl, Pb, Bi and Po, the cohesive energy is too high.", "A label such as Br1 counts that element's sites, in the structure's order.", "The formation energy is relative to bcc Rb, bcc K, hcp Tl and solid Br₂.", "The gap of a halide in r²SCAN+rVV10 is typically 25 to 35% too narrow, by our tests."], "structure": {"cell": {"a": 7.6, "b": 8.391, "c": 13.571, "beta": 123.8}, "sites": [["Rb", "4e", 0.2172, 0.091, 0.7544], ["K", "2a", 0, 0, 0], ["Tl", "2d", 0.5, 0, 0.5], ["Br", "4e", 0.1473, 0.168, 0.4507], ["Br", "4e", 0.2844, 0.7116, 0.4471], ["Br", "4e", 0.3749, 0.0254, 0.268]], "relaxed_in": "r²SCAN+rVV10", "before_relaxation": {"source": "a calculated one from the Alexandria database", "space_group": "P2_1/c", "cell": {"a": 8.063, "b": 8.512, "c": 13.938, "beta": 124.53}, "sites": [["Rb", "4e", 0.2196, 0.0744, 0.7469], ["K", "2a", 0, 0, 0], ["Tl", "2d", 0.5, 0, 0.5], ["Br", "4e", 0.1691, 0.1807, 0.4501], ["Br", "4e", 0.2643, 0.724, 0.4379], ["Br", "4e", 0.3826, 0.0379, 0.2704]]}}, "values": {"formation_energy_eV_per_atom": -1.448, "energy_above_hull_meV_per_atom": 14, "cohesive_energy_eV_per_atom": 2.83, "band_gap_eV": 2.2, "gap_is_direct": false, "least_direct_gap_eV": 2.29, "density_g_per_cm3": 4.13, "volume_Å3_per_atom": 35.96, "magnetic_order": "none", "formation_energy_with_spin_orbit_eV_per_atom": -1.439, "band_gap_with_spin_orbit_eV": 2.11, "least_direct_gap_with_spin_orbit_eV": 2.18, "dimensions_of_bonding": 3, "is_polar": false, "nearest_neighbours_Å": {"Tl–Br": 2.74, "K–Br": 3.14, "Rb–Br": 3.4}, "neighbours": {"Rb": "8 Br at 3.40 to 3.90 Å [1 more Br at 4.45 Å]", "K": "6 Br (2 at 3.14, 2 at 3.17 and 2 at 3.21 Å) [KBr₆ octahedron, angles 86 to 94°]", "Tl": "6 Br (2 at 2.74, 2 at 2.76 and 2 at 2.78 Å) [TlBr₆ octahedron]", "Br1": "1 Tl at 2.76 Å, 1 K at 3.21 Å and 3 Rb (1 at 3.40, 1 at 3.61 and 1 at 3.90 Å)", "Br2": "1 Tl at 2.78 Å, 1 K at 3.17 Å and 3 Rb (1 at 3.47, 1 at 3.63 and 1 at 3.84 Å)", "Br3": "1 Tl at 2.74 Å, 1 K at 3.14 Å and 2 Rb at 3.40 and 3.42 Å"}, "lowest_mixture_of_other_formulas": [{"formula": "Rb3TlBr6", "space_group": "Pnma", "share_of_atoms": 0.667, "formation_energy_eV_per_atom": -1.476, "structure_is_by_analogy": true}, {"formula": "KTlBr4", "space_group": "Pnna", "share_of_atoms": 0.2, "formation_energy_eV_per_atom": -1.072, "structure_is_from": "the Materials Project"}, {"formula": "KBr", "space_group": "Fm-3m", "share_of_atoms": 0.133, "formation_energy_eV_per_atom": -1.979, "structure_is_from": "the Materials Project"}], "energy_above_that_mixture_meV_per_atom": 14}, "notes_on_the_results": {"notes": ["DFT reaches this structure both by itself and after a learned potential has taken the relaxation's first steps. No distortion of lower symmetry was looked for, except any that an order of spins or orbitals brings, so the crystal may be unstable against one.", "Another structure of this formula, one from the Materials Project in space group Fm-3m, lies 54 meV per atom above the crystal.", "No moments survive from a start with parallel spins.", "The band gap is indirect, from the zone-boundary point k = (0, 0.5, 0.5) to Γ. The least direct gap lies at Γ. Here k is in the reciprocal axes of the conventional cell."], "on_the_method": {"known_error": "On compounds with a large volume per atom in our tests, it missed measured formation enthalpies by 0.06 eV per atom and volumes by 1.7% on average. Its competing phases and elements may have used any of our builds. Put on one zero, their energies agreed within 0.13 meV per atom in nine of ten, but about one magnetic run in fifty ended in another state."}}, "run_times": {"relaxation_and_ground_state": ["The learned potential PET-MAD, first guess at the structure, which DFT may not use (20 atoms): 12 s on 4 vCPUs (AMD EPYC).", "r²SCAN+rVV10 single point, 2 runs (20 atoms, spin-polarised): 7 s (18 k-points) and 19 s (12 k-points) on 16 vCPUs.", "r²SCAN+rVV10 single point (20 atoms, 12 k-points): 14 s on 4 vCPUs (Intel Xeon).", "r²SCAN+rVV10 relaxation, 3 runs (20 atoms): from 9 s (60 k-points, 2 steps) to 23 s (18 k-points, 7 steps) on 16 vCPUs, summing to 42 s.", "r²SCAN+rVV10 single point with band energies, 2 runs (20 atoms, 18 k-points): 10 s (bands at 56 k-points) and 16 s (bands at 35 k-points) on 16 vCPUs.", "r²SCAN+rVV10+SOC single point with band energies (20 atoms, 12 k-points, bands at 11 k-points): 17 s on 16 vCPUs (AMD EPYC).", "Together these used 31 vCPU-minutes."]}}